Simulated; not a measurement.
{"material": "amorphous La₅₉Si₃₆Al₅ oxynitride with 21% N", "nominal_atomic_percent": {"Al": 1.98, "La": 23.41, "N": 12.67, "O": 47.66, "Si": 14.28}, "how_its_cells_were_made": "The learned potential PET-MAD-S 1.6 cooled 6 melts of about 100 atoms (starting temperature 3900 to 4100 K) at 85 to 90 K/ps, with its pressure corrected to DFT's, to 45% of their starting temperature, and then to 300 K in a few ps. VASP, in r²SCAN+rVV10 without spin, then relaxed each glass's atoms and volume at 0 K. Springs kept the hot anions from pairing. So fast a quench leaves more disorder than a real glass has, and the composition may really crystallise or unmix.", "cell": "Number 2 of 6. One cell's values scatter about the glass's.", "atoms_in_the_cell": {"Al": 2, "La": 25, "N": 13, "O": 49, "Si": 14}, "structure": {"method": "A learned potential's quench, last relaxed in r²SCAN+rVV10 by our DFT code.", "cubic_cell_side_angstrom": 11.573, "positions_angstrom": {"Al": [[1.71, 3.39, 7.73], [11.14, 0.95, 8.64]], "La": [[6.62, 0.06, 1.5], [10.04, 4.85, 1.87], [9.14, 2.31, 10.63], [0.15, 11.49, 0.86], [2.01, 9.75, 4.0], [7.46, 7.55, 2.76], [4.62, 5.24, 1.4], [4.91, 2.66, 9.59], [1.84, 5.73, 5.5], [10.04, 7.64, 10.11], [7.25, 3.8, 4.25], [1.4, 3.04, 11.29], [3.94, 8.65, 7.09], [11.21, 8.41, 6.77], [9.69, 10.22, 4.09], [7.68, 4.85, 8.02], [7.56, 8.45, 6.5], [10.47, 3.22, 6.13], [5.85, 0.29, 5.57], [2.8, 2.4, 3.55], [7.89, 10.62, 9.49], [3.74, 10.3, 10.9], [1.93, 6.46, 10.03], [5.99, 7.48, 10.14], [2.14, 0.42, 6.72]], "N": [[9.36, 7.81, 5.13], [9.33, 0.92, 8.5], [4.8, 0.69, 11.29], [0.82, 5.0, 7.68], [2.66, 3.36, 6.06], [8.69, 5.67, 3.41], [4.17, 6.39, 5.82], [2.21, 1.22, 1.08], [5.18, 4.18, 7.36], [0.52, 1.98, 7.46], [6.24, 6.79, 7.76], [5.71, 5.45, 3.46], [9.78, 7.7, 1.22]], "O": [[5.95, 4.67, 10.62], [7.86, 8.77, 11.19], [5.46, 9.48, 9.34], [4.04, 7.55, 3.14], [5.68, 9.28, 1.76], [8.62, 5.11, 5.91], [6.09, 7.86, 4.72], [3.07, 9.63, 1.78], [10.55, 0.52, 3.05], [0.06, 10.14, 5.32], [9.82, 3.05, 3.76], [7.89, 0.53, 11.29], [0.18, 9.29, 2.32], [0.21, 10.86, 8.31], [3.88, 3.15, 0.37], [1.88, 8.12, 5.9], [7.29, 2.6, 8.91], [8.09, 2.4, 6.38], [0.76, 8.37, 8.98], [11.42, 1.42, 10.37], [9.92, 3.85, 8.48], [10.14, 6.41, 8.13], [4.03, 10.42, 5.71], [1.39, 10.38, 10.71], [4.16, 7.64, 0.38], [2.68, 10.14, 8.53], [9.1, 8.97, 8.3], [2.15, 0.51, 4.44], [4.3, 1.61, 7.3], [11.01, 5.52, 5.02], [2.28, 5.44, 0.59], [2.6, 3.31, 9.28], [0.59, 7.75, 0.01], [7.61, 10.43, 5.13], [5.08, 2.58, 5.01], [11.38, 5.27, 10.22], [0.52, 6.59, 2.35], [8.18, 4.06, 0.52], [4.69, 1.52, 2.32], [7.99, 1.51, 2.87], [10.05, 10.05, 11.34], [10.14, 2.26, 1.25], [6.88, 0.32, 7.64], [8.42, 9.93, 2.0], [0.7, 3.96, 1.96], [3.76, 6.46, 8.51], [8.16, 5.97, 10.19], [2.65, 5.07, 3.19], [6.75, 6.3, 0.81]], "Si": [[9.04, 9.19, 0.7], [1.55, 5.33, 2.04], [4.85, 5.86, 7.33], [4.25, 8.53, 1.8], [9.48, 6.12, 4.86], [7.96, 1.56, 7.78], [10.99, 5.09, 8.6], [4.3, 3.04, 6.42], [1.19, 9.94, 9.19], [11.48, 7.92, 1.46], [3.88, 1.54, 0.86], [9.6, 1.8, 2.73], [5.0, 6.69, 4.36], [7.33, 5.19, 11.35]]}}, "density": {"method": "The volume that VASP's r²SCAN+rVV10 gave after the learned potential's quench.", "known_error": "It was 4% from the measured density (root mean square) in 45 oxide glasses and dense films.", "g_per_cm3": 5.23}, "thermal_conductivity": {"method": "Calculated by the harmonic theory of Allen and Feldman, in r²SCAN+rVV10 without spin, by our plane-wave PAW DFT code. That relaxed the cell's atoms again at its volume, to 0.003 eV/Å, and found its force constants by perturbation theory, at 500 eV and Γ. They were interpolated to 4×4×4 wavevectors, with the long-ranged forces of the Born charges. A mode's diffusivity sums its couplings to the others by the heat flux, and we gave that sum's delta function a Gaussian's standard deviation of 0.99 meV, which is four spacings of the lower half of the modes. The modes have Bose–Einstein statistics, and the structure is frozen at every temperature. Anharmonicity, the long free paths of sound waves, any electrons' heat and a film's interfaces are left out.", "known_error": "It usually reads low, and it failed its check on films. For about 55 bulk oxide glasses at room temperature, it gave a median 0.8 of the measured value, and 0.65 to 1.1 for eight in ten. About a quarter of those were measured as diffusivities, which we multiplied by our own heat capacities. For 19 oxide and nitride films the median was 0.8 too, but that range was 0.5 to 1.6, and it predicted the changes between one laboratory's films no better than assuming none. In–Zn and In–Ga–Zn oxides read 0.45 to 0.75, and no oxide of Hf or Zr could be checked. Other temperatures are nearly unchecked, and the cold values can be much lower still, as Si₃N₄'s was at 100 K.", "at_300_k_w_per_m_k": 0.607, "along_x_y_and_z_at_300_k_w_per_m_k": [0.655, 0.602, 0.565], "by_temperature_w_per_m_k": {"100 K": 0.345, "150 K": 0.451, "200 K": 0.522, "250 K": 0.572, "300 K": 0.607, "400 K": 0.652, "500 K": 0.678, "600 K": 0.694}}, "dielectric_response": {"method": "Perturbation theory in r²SCAN+rVV10 by our DFT code, on a shifted 2×2×2 mesh, with the ions' part from the harmonic modes at Γ. One soft mode can dominate that part in a cell.", "known_error": "These weren't themselves checked against measurements. In 356 oxide cells both constants were a median 2% above those of a method in VASP, whose static constant erred by about 25% against measured oxides. That one was 1.6 to 1.8 times too high for five of nine films with much La or Zr, and only 0.4 to 0.6 of the four highest measured constants, those of Nb₂O₅, SrTa₂O₆, LaLuO₃ and a bismuth borate.", "electronic_dielectric_constant": 4.01, "static_dielectric_constant": 19.0, "mean_born_charges_e": {"Al": 2.51, "La": 4.03, "N": -2.76, "O": -2.3, "Si": 3.05}}, "run_times": ["r²SCAN+rVV10 relaxation, perturbation theory with a field and Allen–Feldman sums in our DFT code (103 atoms): 673 s on 16 vCPUs (AMD EPYC)."]}